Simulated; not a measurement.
{"formula": "Ba7CaIr2O12", "space_group": "R32", "property": "surface energy and band edges", "of": {"face": "(0 1 -1 2)", "terminations": ["2 Ba (out of Ba3Ca), with O at 0.68 Å beneath it as cut", "BaCa (out of Ba3Ca), with O at 0.63 Å and O at 0.87 Å beneath it as cut"]}, "method": {"name": "r²SCAN on a slab, with HSE06 for the band edges that are marked so", "program": "dft", "known_error": "Magnets with a gap are untested, and on ten faces of other crystals ionisation energies were on average 0.8 eV too low in r²SCAN and 0.4 eV off in HSE06, and up to 1.7 and 1.1 too low."}, "notes": ["The slab was started in the crystal's magnetic order, and no other was tried at the face.", "The band edges given are the crystal's own.", "The surface stress is rough: in our test on one face of a metal, it went from 0.8 to 1.9 N/m with the mesh and the thickness.", "The moments are sizes, for each element's outermost atoms, however deep those lie. Each is within a sphere whose radius is about 0.4 of its atom's shortest bond, so a change in that bond at the face changes the value by that alone.", "The cut shares one plane's atoms unevenly between the two sides, and a face that ends in a whole plane can have very different values.", "The cut breaks 20.4 Ba–O (2.57 to 2.92 Å) and 4.1 Ca–O (2.37 to 2.39 Å) bonds per nm², for the two new faces together.", "The slab's two sides differ, so its energy and stress are their means, and any pair of numbers is in the order of the terminations.", "The slab's atoms weren't shaken in DFT, so any distortion that orders the orbitals at the face may have been missed. In our tests with a U on six faces whose ions have a choice of orbitals, shaking lowered two surface energies, by 12 and 23%.", "The slab is bare and stoichiometric. A learned potential (PET-OMat) chose its cut and starting positions, from which r²SCAN relaxed it, with its middle held. A reconstruction may have been missed.", "The remaining notes are on the crystal's structure and ground state.", "The ground state's two gaps alone don't show whether spin–orbit coupling has inverted the bands.", "The magnetic orders were compared without spin–orbit coupling, which is strong on Ir, and can change which is lowest.", "r²SCAN can choose the wrong magnetic order, or give one to a crystal that really has none."], "caution": "Some of these results are doubtful; see the notes after them.", "values": {"mean_surface_energy_J_per_m2": 1.09, "ionisation_energy_eV": [1.27, 2.32], "electron_affinity_eV": [1.13, 2.18], "ionisation_energy_hse06_eV": [1.91, 1.68], "electron_affinity_hse06_eV": [0.57, 0.34], "work_function_eV": [1.27, 2.32], "mean_tensile_surface_stress_averaged_over_directions_N_per_m": 0.8, "outer_atoms_move_out_from_slab_middle_A": [{"Ba": {"least": -0.44, "greatest": 0.05}}, {"Ba": -0.31, "Ca": -0.13}], "moment_within_spheres_of_topmost_atoms_μB": [{"Ir": 0.74}, {"Ir": 0.12}], "their_moment_within_spheres_in_the_crystal_μB": [{"Ir": 0.47}, {"Ir": 0.47}]}, "structure": {"cell": {"a": 10.262, "c": 12.195}, "sites": [["Ba", "3a", 0, 0, 0], ["Ba", "9d", 0.3645, 0, 0], ["Ba", "9e", 0.6385, 0, 0.5], ["Ca", "3b", 0, 0, 0.5], ["Ir", "6c", 0, 0, 0.2583], ["O", "18f", 0.0202, 0.1739, 0.1599], ["O", "18f", 0.0192, 0.8495, 0.6406]], "relaxed_in": "r²SCAN", "starting_structure": "a guess, made by putting other elements into another crystal's structure, and relaxing or resizing it with learned potentials", "slab": {"atoms": 88, "thickness_A": 20.1, "surface_cell": {"a": 7.16, "b": 10.28, "gamma": 90.2}}}, "ground_state": {"method": "r²SCAN", "program": "dft", "energy_above_hull_meV_per_atom": 8, "magnetic_order": "ferromagnetic", "kind_of_order_is_decided_in_this_method": false}, "notes_on_the_results": {"notes": ["The ionisation energy lies outside the usual range, so it may be wrong.", "The slab has next to no gap. That may be because its faces have states of their own or charge passes between them, but also because its d or f electrons have filled other orbitals than in the crystal, so all its values are doubtful.", "HSE06 was run on a mesh that is coarse for a slab with no gap, so its band edges are less sure.", "HSE06 changes the step in potential across the face by 1.4 eV, far more than usual, so its band edges are less sure.", "The values leave out spin–orbit coupling, which takes the crystal's gap from 0.14 to 0.09 eV, and can move both band edges. If it inverts the bands, the real face may have states that cross the gap.", "Another cut of this face gives 1.08 J/m², as the mean of its two sides.", "The remaining notes are on the crystal's structure and ground state.", "The magnetic order is undecided, since the lowest states are too close to rank with confidence.", "The gap depends on the order: in r²SCAN and on the same k-points, another state, with opposed spins and no net moment, has a gap that is 0.19 eV wider.", "A distortion to a lower symmetry strains the crystal by up to 0.6% and shifts atoms by up to 0.04 Å, which is averaged out in the structure that is given.", "Without a U, the gap in r²SCAN of a compound with moments on an open d shell can be several times too narrow."]}, "run_times": {"this_property": ["The learned potential PET-OMat, first guess at the structure, which DFT may not use (22 atoms): 11 s on 4 vCPUs (AMD EPYC).", "The learned potential PET-OMat, screening and relaxations of candidate slabs, 4 runs: from 74 s (at most 96 atoms, 1 face) to 6.5 min (at most 96 atoms, 10 faces) on 16 vCPUs, summing to 13 min.", "r²SCAN single point, 22 runs (spin-polarised): from 13 s (22 atoms, 80 k-points) to 33 min (88 atoms, 48 k-points, cell with vacuum) on 16 vCPUs, summing to 3.0 h.", "r²SCAN relaxation in a fixed cell, 10 runs (spin-polarised, cell with vacuum): from 68 s (44 atoms, 12 k-points, 6 steps) to 21 min (88 atoms, 24 k-points, 7 steps) on 16 vCPUs, summing to 89 min.", "r²SCAN single point with band energies, 4 runs (spin-polarised): from 35 s (22 atoms, 48 k-points, bands at 1 k-point) to 16 min (88 atoms, 48 k-points, bands at 17 k-points, cell with vacuum) on 16 vCPUs, summing to 28 min.", "r²SCAN single point with band energies (22 atoms, 16 k-points, bands at 1 k-point, spin-polarised): 37 s on 4 vCPUs (Intel Xeon).", "HSE06 single point with band energies (22 atoms, 16 k-points, bands at 3 k-points, spin-polarised): 2.4 min on 16 vCPUs (AMD EPYC).", "HSE06 single point, 4 runs (spin-polarised, cell with vacuum): from 8.5 min (44 atoms, 9 k-points) to 23 min (66 atoms, 6 k-points) on 16 vCPUs (Intel Xeon), summing to 60 min.", "Together these used 99 vCPU-hours.", "These runs were for 4 cuts of its faces together."]}}